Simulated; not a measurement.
{"formula": "La2Mg16Al", "space_group": "R3m", "property": "orbital make-up of the electronic states", "method": {"name": "r²SCAN, with Löwdin's projections of the states", "program": "our DFT code", "known_error": "In our tests on 61 crystals, our DFT code and VASP agreed within 0.05 eV on a centre and 1 point on a share nine times in ten, but another choice of orbitals often changes a share by 10 to 60% of itself, and typically moves a centre by 0.1 eV, or by 0.3 for an early metal's d and 0.7 for a metal's p."}, "notes": ["Our DFT code projects the states on free atoms' orbitals, made orthogonal by Löwdin's method, and our own script averages over energy, so counts and shares are approximate.", "A shell's centre is the mean energy of the middle 80% of its filled states, over all its element's atoms, and its marks are the means around their 10% and 90% points. Its count includes its share of the bonds, so a formally empty shell has one too.", "Energies are from the Fermi level, and states are counted down to −12 eV, or −17 for La 5d and Al 3p. A shell may have gaps between its marks, so its centre is a mean and needn't be a level. Weight in a distant band can pull a mark far out, and the centre too.", "Densities of states are of both spins, and are converged to about 5%, except beside narrow peaks and in dips. Those at the Fermi level are averaged over about 0.1 eV, so beside a steep edge they take in its tail.", "The d shell of La is wide enough to take in part of the neighbours' states, so its weight in the filled states and at the Fermi level can be too high.", "The f shell of La is empty in the free atom, so its count is mixed in from other states, and its weight in the filled states and at the Fermi level depends much on the projection."], "caution": "Some of these results are doubtful; see the notes after them.", "values": {"filled_shells": {"La 5d": {"electrons_per_atom": 3.1, "centre_eV": -1.27, "lower_mark_eV": -3.4, "upper_mark_eV": -0.3}, "La 4f": {"electrons_per_atom": 0.1, "centre_eV": -0.84, "lower_mark_eV": -2.5, "upper_mark_eV": -0.1}, "Al 3p": {"electrons_per_atom": 3.5, "centre_eV": -2.15, "lower_mark_eV": -4.9, "upper_mark_eV": -0.6}}, "states_at_the_fermi_level_per_eV_per_atom": 0.29, "mean_states_per_eV_per_atom_in_ranges_from_the_fermi_level": {"−1.5 to 0 eV": 0.5, "−0.3 to 0 eV": 0.38, "0 to 0.3 eV": 0.29, "0 to 1.5 eV": 0.59}, "shares_at_the_fermi_level_percent": {"La 5d": 31, "Al 3p": 5, "La 4f": 3, "the rest": 61}, "states_at_the_fermi_level_per_eV_per_atom_of_its_element": {"La 5d": 0.86, "La 4f": 0.079, "Al 3p": 0.28}}, "structure": {"cell": {"a": 10.263, "c": 15.171}, "sites": [["La", "3a", 0, 0, 0], ["La", "3a", 0, 0, 0.346], ["Mg", "3a", 0, 0, 0.5845], ["Mg", "9b", 0.1642, 0.8358, 0.161], ["Mg", "9b", 0.1678, 0.8322, 0.5077], ["Mg", "9b", 0.1684, 0.8316, 0.8545], ["Mg", "18c", 0.0351, 0.3684, 0.3413], ["Al", "3a", 0, 0, 0.7769]], "relaxed_in": "r²SCAN", "starting_structure": "a calculated one from the Alexandria database"}, "ground_state": {"method": "r²SCAN", "program": "our DFT code", "energy_above_hull_meV_per_atom": 19, "magnetic_order": "none"}, "notes_on_the_results": {"notes": ["Within 1.5 eV of the Fermi level the density of states, per eV and atom and averaged over about 0.1 eV, is highest (1.65) at the upper end of that range. Within 1.5 eV of the Fermi level it is lowest (0.28) at +0.05 eV.", "The rest of the states lies in shells that aren't named, such as most elements' outer s, or in no orbital, as between the atoms. At the Fermi level it is so large that the named shells are a poor description. Most metals' empty p shells aren't projected on, so their neighbours' counts and shares take in part of that weight."]}, "run_times": {"this_property": ["Our DFT code, r²SCAN single point with density of states (19 atoms, 5×5×5 k-mesh, 9×9×9 k-mesh for the density of states): 58 s on 16 vCPUs (AMD EPYC)."]}}